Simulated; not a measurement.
{"formula": "Cr3CoP4", "space_group": "Pm", "property": "plasma frequency and Fermi velocity", "method": {"name": "r²SCAN", "program": "The DFT code and BoltzTraP2 26.3.1", "known_error": "In our tests on 28 metals, its plasma frequencies missed the measured ones by 13% in the median and were mostly too high, most of all in the magnets Fe and FeSn, at 1.7 and 2.6 times the measured."}, "notes": ["BoltzTraP2 interpolated the bands from 511 irreducible k-points. The sums over the Fermi surface are at 300 K, without spin–orbit coupling. The plasma frequency is Drude's, unscreened. All electrons are taken to have one mean free path λ, which isn't calculated. Correlations that make electrons heavier are left out.", "These are the figures of the magnetic order that is given, and can change much with that order.", "The remaining notes are on the crystal's structure and ground state.", "r²SCAN puts the magnetic metals Cr, Fe and Co too low in energy beside many of their compounds, so one that has been made can seem unstable, most of all where that element is among its competing phases.", "r²SCAN can give a metal moments that are too large, or that the real one lacks, and can choose the wrong order."], "caution": "The crystal's structure or ground state is in some doubt; see the notes after the results.", "values": {"plasma_frequency_eV": 1.74, "rms_fermi_velocity_1e5_m_per_s": 1.83, "resistivity_times_mean_free_path_1e-16_ohm_m2": 33.2, "lowest_plasma_frequency_eV": 1.59, "highest_plasma_frequency_eV": 1.88, "resistivity_times_mean_free_path_along_best_axis_1e-16_ohm_m2": 28.9, "resistivity_times_mean_free_path_along_worst_axis_1e-16_ohm_m2": 38.0, "spin_polarisation_of_current_percent": 59}, "structure": {"cell": {"a": 5.224, "b": 3.419, "c": 5.882, "beta": 90.32}, "sites": [["Cr", "1a", 0, 0, 0], ["Cr", "1a", 0.4988, 0, 0.9168], ["Cr", "1b", 0.0169, 0.5, 0.4073], ["Co", "1b", 0.5148, 0.5, 0.4956], ["P", "1a", 0.3215, 0, 0.2916], ["P", "1a", 0.7976, 0, 0.6227], ["P", "1b", 0.2005, 0.5, 0.7791], ["P", "1b", 0.6999, 0.5, 0.1328]], "relaxed_in": "r²SCAN", "starting_structure": "a calculated one from the Open Quantum Materials Database"}, "ground_state": {"method": "r²SCAN", "program": "dft", "energy_above_hull_meV_per_atom": 54, "magnetic_order": "ferrimagnetic", "kind_of_order_is_decided_in_this_method": false}, "notes_on_the_results": {"notes": ["The plasma frequency is 1.88 eV at 19° from [10−1], 1.74 along b and 1.59 at 22° from the normal to the bc plane, with a root mean square of 1.74.", "The resistivity times λ is 28.9 × 10⁻¹⁶ Ω m² at 5° from c, 33.8 along b and 38.0 at 5° from the normal to the bc plane, with a harmonic mean of 33.2.", "The mean plasma frequency is 1.55 eV for the majority spin and 0.79 eV for the minority spin, which add in squares. In these sums the two spins have 0.41 and 0.05 states per eV and atom, with root-mean-square velocities of 1.73 and 2.51 × 10⁵ m/s. With one relaxation time, the current's spin polarisation is 59%, in favour of the majority spin.", "The remaining notes are on the crystal's structure and ground state.", "The magnetic order is undecided, since the lowest states are too close to rank with confidence."]}, "run_times": {"this_property": ["r²SCAN single point with band energies, 3 runs (8 atoms, 840 k-points, spin-polarised): from 18 s (bands at 198 k-points) to 35 s (bands at 320 k-points) on 16 vCPUs (AMD EPYC), summing to 88 s.", "BoltzTraP2, band interpolation and Boltzmann transport, 2 runs (8 atoms, 8 bands): 5 s (198 irreducible k-points) and 5 s (511 irreducible k-points) on 4 vCPUs (AMD EPYC).", "Together these used 24 vCPU-minutes."]}}